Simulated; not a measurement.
{"reaction": "[GaCl2(OH)]2 → 2 GaCl2(OH)", "what": "Splitting the dimer of dichloro(hydroxo)gallium, in the gas", "ligands": {"OH": "hydroxo"}, "about": "Each species is calculated as one uncharged molecule in vacuum, in its lowest form found, whatever its form in a real solid, liquid or vapour. Molecules are chosen to fill series, and some have never been made.", "series": ["Splitting the dimer of MCl2(OH), in the gas", "Splitting the dimer of Ga(OH)Z2, in the gas", "Splitting the dimer of GaCl2Z, in the gas"], "method": {"program": "The DFT code, in Gaussian basis sets, with all electrons and scalar relativity (X2C).", "structures": "Shapes, conformers and spins were searched with the learned potential OrbMol-v2. The lowest few of each spin were then relaxed in PBE0-D3(BJ), which also gave the harmonic vibrations. That used x2c-TZVPPall on C and H, and the energies' basis on other atoms.", "energies": "Single points on those structures, each with a search for lower electronic states, in x2c-TZVPPall (quadruple zeta from K on) with added diffuse functions, and with no counterpoise correction. Open shells are unrestricted, and so is a singlet where that lowers it. Each species has the spin that is lowest in ωB97M-V, which is the main method. ωB97M(2) is a double hybrid.", "CCSD(T)": "On restricted Hartree–Fock orbitals, in x2c-TZVPPall, plus MP2's change on going to x2c-QZVPPall with added diffuse functions. Hf to Hg instead have cc-pwCVTZ-PP and cc-pwCVQZ-PP, with core potentials. The valence is correlated, with any shells just under it, and the rest is frozen. It isn't extrapolated to a complete basis.", "thermal_terms": "An ideal gas at 1 bar, of rigid rotors with PBE0-D3(BJ)'s unscaled harmonic vibrations. The entropy of modes under about 100 cm⁻¹ is damped by Grimme's formula. Only one conformer counts, so entropies and free energies of floppy molecules are rough. All the methods share these terms, and the spin–orbit shift.", "charges_and_bond_orders": "Intrinsic charges and spin populations come from the DFT code's own form of intrinsic atomic orbitals, and bond orders are Wiberg–Mayer indices in similar orbitals.", "spin_orbit_coupling": "Only degenerate radicals' first-order lowering is counted, from their PBE0 orbitals, or for a free atom from the DFT code's built-in PBE atom."}, "check_against_measurements": "This reaction counts as unchecked, as the check had too few cases like it. On 20 measured enthalpies of splitting dimers (halides of Li, Na, K, Al, Ga, In, Sn and Fe, and Al2Me6), ωB97M-V is off by a mean of 5 kJ/mol (3.1%), and passes the marks that were set beforehand.", "check_of_the_search": "Of 139 random reactions that were searched again, with 2.5 times the effort and other random starts, 0 of 263 species and 2 of 32 saddles came out over 4 kJ/mol lower. The largest fall in a barrier was 41 kJ/mol (13%). The reaction enthalpies moved by a mean of 0.1 kJ/mol (0.04%). That leaves out 1 whose repeat hadn't ended.", "products_less_reactants": {"enthalpy_at_298_K_kJ_per_mol": {"ωB97M-V": 199.9, "PBE0-D3(BJ)": 194.4, "r²SCAN-D4": 200.0, "ωB97M(2)": 200.3, "CCSD(T)": 203.8}, "agreement": "The 5 values agree on its sign. They span 9 kJ/mol, or 5% of ωB97M-V's.", "its_parts_kJ_per_mol": {"ωB97M-V electronic energy": 206.5, "spin–orbit shift": 0.0, "PBE0-D3(BJ) zero-point energy": -7.0, "heating to 298 K": 0.5}, "PBE0-D3(BJ)_entropy_at_298_K_J_per_mol_K": 203, "ωB97M-V_Gibbs_energy_at_1_bar_kJ_per_mol": {"298 K": 139, "500 K": 96, "700 K": 53}, "D3(BJ)_dispersion's_part_of_PBE0's_value_kJ_per_mol": 15.6}, "ceilings_on_the_rate": {"method": "A rough ceiling, as no path was searched: the equilibrium constant, times the rate at which the two products would rejoin if every collision of hard spheres 5 Å across did so, and at most kT/h. A barrier to rejoining, a change of spin or the need to line up makes the real rate lower, perhaps by powers of ten. It's the forward rate alone, in the high-pressure limit, so a small molecule at a reactor's pressure can be far slower, and a surface far faster. The rates aren't checked against measurements, and an error of 10 kJ/mol changes one 8-fold at 300 °C. The methods share their entropies, whose error can be tenfold too, and isn't in the spread.", "200 °C": {"log10_of_the_rate_per_s": {"ωB97M-V": -1.9, "PBE0-D3(BJ)": -1.3, "r²SCAN-D4": -1.9, "ωB97M(2)": -1.9, "CCSD(T)": -2.3}, "spread_across_methods_in_powers_of_ten": 1.0, "in_ωB97M-V": {"set_by": "the products' parting", "ΔH_kJ_per_mol": 198, "log10_of_the_prefactor_of_exp(−ΔH/RT)_per_s": 19.9}}, "300 °C": {"log10_of_the_rate_per_s": {"ωB97M-V": 2.0, "PBE0-D3(BJ)": 2.5, "r²SCAN-D4": 2.0, "ωB97M(2)": 2.0, "CCSD(T)": 1.7}, "spread_across_methods_in_powers_of_ten": 0.9, "in_ωB97M-V": {"set_by": "the products' parting", "ΔH_kJ_per_mol": 196, "log10_of_the_prefactor_of_exp(−ΔH/RT)_per_s": 19.9}}, "400 °C": {"log10_of_the_rate_per_s": {"ωB97M-V": 4.7, "PBE0-D3(BJ)": 5.2, "r²SCAN-D4": 4.7, "ωB97M(2)": 4.7, "CCSD(T)": 4.4}, "spread_across_methods_in_powers_of_ten": 0.7, "in_ωB97M-V": {"set_by": "the products' parting", "ΔH_kJ_per_mol": 195, "log10_of_the_prefactor_of_exp(−ΔH/RT)_per_s": 19.8}}}, "species": [{"species": "[GaCl2(OH)]2", "name": "dichloro(hydroxo)gallium dimer", "formula": "H2Cl4Ga2O2", "spin": "singlet", "starts_relaxed": {"by the learned potential": 64, "by DFT, until clearly higher": 2}, "in_PBE0-D3(BJ)": {"bonds_to_the_centre": [{"ligand": "Cl", "count": 4, "distances_Å": {"Ga–Cl": 2.117}, "bond_order": 0.96, "relaxed_force_constant_N_per_m": 256, "ligand's_intrinsic_charge_e": -0.31}, {"ligand": "OH", "count": 2, "binds": "bridging", "distances_Å": {"Ga–O": [1.922, 1.922]}, "sum_of_those_bonds'_orders": 0.96, "ligand's_intrinsic_charge_e": -0.35}], "angles_degrees": {"Cl–Ga–Cl": [122], "Cl–Ga–O": [109, 114], "O–Ga–O": [82]}, "distance_between_the_centres_Å": 2.899, "bond_order_between_the_centres": 0.03, "centre's_charge_e": {"intrinsic": 0.97, "Bader": 1.79}, "dipole_moment_D": 0.0, "highest_filled_level_eV": -9.32, "orbital_gap_eV": 7.51, "zero_point_energy_kJ_per_mol": 93.0, "entropy_at_298_K_J_per_mol_K": 466, "strongest_harmonic_infrared_bands_[cm⁻¹,km/mol]": [[466, 200], [502, 193], [529, 144], [930, 249], [3880, 216]], "atoms_Å": "Ga 0.000 0.000 0.000; Cl -0.017 2.049 0.533; Cl 0.551 -0.662 -1.934; O 0.809 -1.009 1.422; H 1.292 -0.518 2.091; Ga -0.757 -1.966 1.992; Cl -0.745 -4.016 1.462; Cl -1.306 -1.301 3.925; O -1.565 -0.960 0.568; H -2.046 -1.452 -0.102"}}, {"species": "GaCl2(OH)", "name": "dichloro(hydroxo)gallium", "formula": "HCl2GaO", "spin": "singlet", "starts_relaxed": {"by the learned potential": 24, "by DFT, until clearly higher": 3}, "in_PBE0-D3(BJ)": {"bonds_to_the_centre": [{"ligand": "Cl", "count": 1, "distances_Å": {"Ga–Cl": 2.1}, "bond_order": 1.01, "relaxed_force_constant_N_per_m": 273, "ligand's_intrinsic_charge_e": -0.29}, {"ligand": "Cl", "count": 1, "distances_Å": {"Ga–Cl": 2.114}, "bond_order": 0.97, "relaxed_force_constant_N_per_m": 257, "ligand's_intrinsic_charge_e": -0.31}, {"ligand": "OH", "count": 1, "distances_Å": {"Ga–O": 1.756}, "bond_order": 0.89, "relaxed_force_constant_N_per_m": 410, "ligand's_intrinsic_charge_e": -0.41}], "angles_degrees": {"Cl–Ga–Cl": [121], "Cl–Ga–O": [119, 121]}, "centre's_charge_e": {"intrinsic": 1.0, "Bader": 1.71}, "dipole_moment_D": 1.38, "highest_filled_level_eV": -9.44, "orbital_gap_eV": 7.65, "zero_point_energy_kJ_per_mol": 43.0, "entropy_at_298_K_J_per_mol_K": 334, "strongest_harmonic_infrared_bands_[cm⁻¹,km/mol]": [[364, 91], [462, 90], [730, 103], [881, 95], [3898, 87]], "atoms_Å": "Ga 0.000 0.000 0.000; Cl -0.333 0.866 -1.884; Cl 1.883 -0.824 0.493; O -1.319 -0.025 1.158; H -1.081 -0.439 1.990"}}], "notes_on_the_results": {"remarks": ["The dimer is bridged by 2 OH."]}, "run_times": ["search over shapes, conformers and spins, with the learned potential OrbMol-v2, 2 runs (5 to 10 atoms): 15 to 64 s each on 4 vCPUs (AMD EPYC, Intel Xeon).", "PBE0-D3(BJ) relaxations and vibrations, in the DFT code (10 atoms): 311 s on 8 vCPUs (AMD EPYC).", "single points in four functionals, with PBE0's charges and bond orders, in the DFT code (10 atoms): 115 s on 8 vCPUs (AMD EPYC).", "PBE0-D3(BJ) relaxations and vibrations, in the DFT code (5 atoms): 117 s on 4 vCPUs (AMD EPYC).", "single points in four functionals, with PBE0's charges and bond orders, in the DFT code (5 atoms): 49 s on 4 vCPUs (AMD EPYC).", "CCSD(T) in a triple-zeta basis, and MP2 in a quadruple-zeta one, in the DFT code (10 atoms): 245 s on 16 vCPUs (AMD EPYC).", "CCSD(T) in a triple-zeta basis, and MP2 in a quadruple-zeta one, in the DFT code (5 atoms): 17 s on 8 vCPUs (AMD EPYC)."]}